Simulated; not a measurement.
{"formula": "LaCuAl11", "space_group": "C2/m", "property": "relaxed structure and formation energy", "method": {"name": "r²SCAN", "program": "dft", "known_error": "On alloys and other crystals with few anions or none in our tests, it missed measured formation enthalpies by 0.05 eV per atom and volumes by 1.5% on average. Its competing phases and elements may have used any of our builds. Put on one zero, their energies agreed within 0.13 meV per atom in nine of ten, but about one magnetic run in fifty ended in another state."}, "notes": ["A learned potential took the relaxation's first steps, and DFT finished it. No distortion of lower symmetry was looked for, except any that an order of spins or orbitals brings, so the crystal may be unstable against one.", "The hull is built from a list of measured and predicted phases of these elements, in the same method. Most of those were relaxed by a learned potential and then loosely by DFT, which in a few left the potential's cell as it was.", "In our tests the cohesive energies of 22 transition metals missed by 0.4 eV per atom on average, and a compound carries its elements' errors in proportion.", "The states at the Fermi level are averaged over about 0.1 eV.", "A label such as Al1 counts that element's sites, in the structure's order.", "The formation energy is relative to double hcp La, fcc Cu and fcc Al.", "Our list of phases has no other structure of this formula, so none was compared."], "structure": {"cell": {"a": 5.244, "b": 12.776, "c": 7.101, "beta": 109.72}, "sites": [["La", "2a", 0, 0, 0], ["Cu", "2d", 0, 0.5, 0.5], ["Al", "2c", 0, 0, 0.5], ["Al", "4e", 0.25, 0.25, 0], ["Al", "8j", 0.1077, 0.3904, 0.2319], ["Al", "8j", 0.1738, 0.1772, 0.3569]], "relaxed_in": "r²SCAN", "before_relaxation": {"source": "a calculated one from the Alexandria database", "space_group": "C2/m", "cell": {"a": 5.321, "b": 12.835, "c": 7.123, "beta": 109.33}, "sites": [["La", "2a", 0, 0, 0], ["Cu", "2d", 0, 0.5, 0.5], ["Al", "2c", 0, 0, 0.5], ["Al", "4e", 0.25, 0.25, 0], ["Al", "8j", 0.1058, 0.3909, 0.2294], ["Al", "8j", 0.1711, 0.1774, 0.3559]]}}, "values": {"formation_energy_eV_per_atom": -0.161, "energy_above_hull_meV_per_atom": 42, "cohesive_energy_eV_per_atom": 3.8, "band_gap_eV": 0.0, "states_at_fermi_level_per_eV_per_atom": 0.41, "unenhanced_sommerfeld_coefficient_mJ_per_K2_per_mol_of_atoms": 0.96, "density_g_per_cm3": 3.7, "volume_Å3_per_atom": 17.23, "magnetic_order": "none", "dimensions_of_bonding": 3, "is_polar": false, "nearest_neighbours_Å": {"Cu–Al": 2.57, "Al–Al": 2.62, "La–Al": 3.29}, "neighbours": {"La": "18 Al at 3.29 to 3.55 Å and 2 Cu at 3.63 Å", "Cu": "10 Al (4 at 2.57, 2 at 2.62 and 4 at 2.81 Å) and 2 La at 3.63 Å [icosahedron]", "Al1": "2 Cu at 2.62 Å, 8 Al (4 at 2.68 and 4 at 2.76 Å) and 2 La at 3.55 Å [icosahedron]", "Al2": "10 Al at 2.62 to 2.90 Å and 2 La at 3.45 Å [icosahedron]", "Al3": "1 Cu at 2.57 Å, 9 Al at 2.68 to 3.10 Å and 2 La at 3.35 and 3.36 Å [distorted icosahedron]", "Al4": "11 Al at 2.67 to 3.21 Å, 1 Cu at 2.81 Å and 1 La at 3.29 Å"}, "lowest_mixture_of_other_formulas": [{"formula": "Al", "share_of_atoms": 0.538}, {"formula": "La2CuAl7", "space_group": "P4mm", "share_of_atoms": 0.256, "formation_energy_eV_per_atom": -0.457, "structure_is_from": "the Materials Project"}, {"formula": "LaCu2Al5", "space_group": "Immm", "share_of_atoms": 0.205, "formation_energy_eV_per_atom": -0.417, "structure_is_from": "Alexandria"}], "energy_above_that_mixture_meV_per_atom": 42}, "notes_on_the_results": {"notes": ["The relaxed crystal is itself among the listed phases, one from Alexandria.", "No moments survive from a start with parallel spins."]}, "run_times": {"relaxation_and_ground_state": ["The learned potential PET-MAD, first guess at the structure, which DFT may not use (13 atoms): 15 s on 4 vCPUs (AMD EPYC).", "r²SCAN single point, 2 runs (13 atoms): 11 s (160 k-points, light settings) and 15 s (48 k-points, spin-polarised) on 4 vCPUs (AMD EPYC).", "r²SCAN single point, 2 runs (13 atoms): 8 s (160 k-points, spin-polarised, light settings) and 9 s (450 k-points) on 16 vCPUs (AMD EPYC).", "r²SCAN relaxation, 2 runs (13 atoms): 17 s (192 k-points, 6 steps) and 21 s (450 k-points, 5 steps) on 16 vCPUs (AMD EPYC).", "r²SCAN single point with band energies (13 atoms, 240 k-points, bands at 330 k-points): 16 s on 16 vCPUs (AMD EPYC).", "Together these used 22 vCPU-minutes."]}}